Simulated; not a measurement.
{"formula": "Ag2CuMgCl6", "space_group": "P1", "property": "band gap", "method": {"name": "HSE06, without phonons or spin–orbit coupling", "program": "dft", "known_error": "In our tests on 44 magnetic insulators of 3d metals, HSE06 missed the measured gap, mostly an edge of absorption, by 0.7 eV on average, and was usually too wide."}, "notes": ["Whether the gap is direct is judged in the zone of the magnetic cell, which is twice as large as the crystal's primitive cell and folds its bands.", "The remaining notes are on the crystal's structure and ground state.", "r²SCAN binds monovalent Cu in halides too weakly against divalent Cu and the metal, by 0.3 to 0.5 eV for each Cu atom in our tests against measurement. So it makes the real CuCl, CuBr and CuI unstable, and halides with less Cu too stable.", "r²SCAN can choose the wrong magnetic order, or give one to a crystal that really has none."], "values": {"band_gap_eV": 1.94, "gap_type": "indirect", "least_direct_gap_eV": 1.99, "sizes_of_the_largest_moments_within_atomic_spheres_μB": {"Cu": 0.67}}, "structure": {"cell": {"a": 6.425, "b": 6.644, "c": 6.579, "alpha": 62.9, "beta": 63.15, "gamma": 90.09}, "sites": [["Ag", "1a", 0, 0, 0], ["Ag", "1a", 0.4863, 0.4949, 0.0175], ["Cu", "1a", 0.2754, 0.8498, 0.4536], ["Mg", "1a", 0.7763, 0.3504, 0.4511], ["Cl", "1a", 0.0443, 0.0971, 0.3204], ["Cl", "1a", 0.1611, 0.6197, 0.3248], ["Cl", "1a", 0.3981, 0.1013, 0.5574], ["Cl", "1a", 0.5173, 0.6196, 0.568], ["Cl", "1a", 0.6615, 0.1353, 0.9133], ["Cl", "1a", 0.8922, 0.5987, -0.0136]], "relaxed_in": "r²SCAN", "starting_structure": "a calculated one from the Alexandria database"}, "ground_state": {"method": "r²SCAN", "program": "dft", "energy_above_hull_meV_per_atom": 56, "band_gap_eV": 0.59, "magnetic_order": "antiferromagnetic"}, "run_times": {"this_property": ["HSE06 single point with band energies (20 atoms, 18 k-points, bands at 8 k-points, spin-polarised): 2.7 min on 16 vCPUs (Intel Xeon)."]}}